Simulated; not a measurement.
{"formula": "HfFe4Ag", "space_group": "F-43m", "property": "relaxed structure and formation energy", "method": {"name": "r²SCAN", "program": "dft", "known_error": "On magnetic metals in our tests, it missed measured formation enthalpies by 0.08 eV per atom and volumes by 2% on average. Its competing phases and elements may have used any of our builds. Put on one zero, their energies agreed within 0.13 meV per atom in nine of ten, but about one magnetic run in fifty ended in another state."}, "notes": ["A learned potential took the relaxation's first steps, and DFT finished it. No distortion of lower symmetry was looked for, except any that an order of spins or orbitals brings, so the crystal may be unstable against one.", "The values with spin–orbit coupling rest on a further run, with no atom moved and the spins started along c. All the others leave it out.", "The hull is built from a list of measured and predicted phases of these elements, in the same method. Most of those were relaxed by a learned potential and then loosely by DFT, which in a few left the potential's cell as it was.", "In our tests the cohesive energies of 22 transition metals missed by 0.4 eV per atom on average, and a compound carries its elements' errors in proportion.", "The states at the Fermi level are averaged over about 0.1 eV.", "The formation energy is relative to hcp Hf, ferromagnetic bcc Fe and fcc Ag.", "Our list of phases has no other structure of this formula, so none was compared.", "r²SCAN puts the magnetic metals Cr, Fe and Co too low in energy beside many of their compounds, so one that has been made can seem unstable, most of all where that element is among its competing phases. In our tests, the formation energies of CoSb, Co₂P, Zr₂Co, HfCo₂, FeGe, FeSi and Cr₃Si lay about 0.1 to 0.2 eV per atom above measured ones, but those of Pt's alloys with Cr or Fe (CrPt₃, FePt, FePt₃ and Fe₃Pt) lay about as far below.", "r²SCAN can give a metal moments that are too large, or that the real one lacks, and can choose the wrong order."], "structure": {"cell": {"a": 6.966}, "sites": [["Hf", "4a", 0, 0, 0], ["Fe", "16e", 0.6263, 0.6263, 0.6263], ["Ag", "4c", 0.25, 0.25, 0.25]], "relaxed_in": "r²SCAN", "before_relaxation": {"source": "a calculated one from the Alexandria database", "space_group": "F-43m", "cell": {"a": 6.94}, "sites": [["Hf", "4a", 0, 0, 0], ["Fe", "16e", 0.6257, 0.6257, 0.6257], ["Ag", "4c", 0.25, 0.25, 0.25]]}}, "values": {"formation_energy_eV_per_atom": -0.001, "energy_above_hull_meV_per_atom": 131, "cohesive_energy_eV_per_atom": 4.65, "band_gap_eV": 0.0, "states_at_fermi_level_per_eV_per_atom": 0.32, "unenhanced_sommerfeld_coefficient_mJ_per_K2_per_mol_of_atoms": 0.76, "density_g_per_cm3": 10.01, "volume_Å3_per_atom": 14.09, "magnetic_order": "ferrimagnetic", "kind_of_order_is_decided_in_this_method": true, "net_moment_μB_per_formula_unit": 9.09, "formation_energy_with_spin_orbit_eV_per_atom": -0.003, "band_gap_with_spin_orbit_eV": 0.0, "states_at_fermi_level_with_spin_orbit_per_eV_per_atom": 0.36, "dimensions_of_bonding": 3, "is_polar": false, "nearest_neighbours_Å": {"Fe–Fe": 2.44, "Fe–Ag": 2.89, "Hf–Fe": 2.89}, "neighbours": {"Hf": "12 Fe at 2.89 Å and 4 Ag at 3.02 Å", "Fe": "6 Fe (3 at 2.44 and 3 at 2.49 Å), 3 Hf at 2.89 Å and 3 Ag at 2.89 Å [icosahedron]", "Ag": "12 Fe at 2.89 Å and 4 Hf at 3.02 Å"}, "lowest_mixture_of_other_formulas": [{"formula": "HfFe5", "space_group": "F-43m", "share_of_atoms": 0.667, "formation_energy_eV_per_atom": -0.133, "structure_is_by_analogy": true}, {"formula": "HfFe2", "space_group": "Fd-3m", "share_of_atoms": 0.167, "formation_energy_eV_per_atom": -0.256, "structure_is_from": "the Materials Project"}, {"formula": "Ag", "share_of_atoms": 0.167}], "energy_above_that_mixture_meV_per_atom": 131}, "run_times": {"relaxation_and_ground_state": ["The learned potential PET-OMat, first guess at the structure, which DFT may not use (6 atoms): 11 s on 4 vCPUs (Intel Xeon).", "r²SCAN single point, 2 runs (6 atoms, spin-polarised): 12 s (5×5×5 k-mesh) and 27 s (8×8×8 k-mesh, light settings) on 4 vCPUs (Intel Xeon).", "r²SCAN relaxation (6 atoms, 8×8×8 k-mesh, spin-polarised, 5 steps): 20 s on 4 vCPUs (Intel Xeon).", "r²SCAN relaxation, 2 runs (12 atoms, spin-polarised): 19 s (256 k-points, 5 steps) and 53 s (216 k-points, 7 steps) on 16 vCPUs (Intel Xeon).", "r²SCAN single point, 8 runs: from 7 s (6 atoms, 8×8×8 k-mesh, light settings) to 42 s (12 atoms, 256 k-points, spin-polarised, light settings) on 4 vCPUs, summing to 3.3 min.", "r²SCAN single point, 2 runs (12 atoms, spin-polarised): 11 s (500 k-points) and 21 s (256 k-points, light settings) on 16 vCPUs.", "r²SCAN single point with band energies (6 atoms, 1,024 k-points, bands at 96 k-points, spin-polarised): 30 s on 4 vCPUs (Intel Xeon).", "r²SCAN single point with density of states (6 atoms, 6×6×6 k-mesh, 12×12×12 k-mesh for the density of states, spin-polarised): 13 s on 4 vCPUs (Intel Xeon).", "r²SCAN+SOC single point with density of states (6 atoms, 6×6×6 k-mesh, 12×12×12 k-mesh for the density of states): 20 s on 16 vCPUs (Intel Xeon).", "Together these used 54 vCPU-minutes."]}}